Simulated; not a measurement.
{"formula": "LaS2", "space_group": "Pnma", "property": "second-order optical susceptibility", "method": {"name": "the symmetry of the structure as r²SCAN relaxed it, within 0.03 Å", "program": "dft", "known_error": "It is exact for that structure, but the relaxation can lose a weak distortion, and can't find one that the starting structure's symmetry forbids."}, "values": {"powder_d_pm_per_V": 0.0, "largest_d_with_pump_and_harmonic_polarised_alike_pm_per_V": 0.0}, "structure": {"cell": {"a": 8.185, "b": 16.42, "c": 4.165}, "sites": [["La", "8d", 0.1301, 0.1116, 0.2161], ["S", "4c", 0.0995, 0.25, 0.6591], ["S", "4c", 0.3939, 0.25, 0.1432], ["S", "8d", 0.1255, 0.5672, 0.2378]], "relaxed_in": "r²SCAN", "starting_structure": "a calculated one from the Materials Project"}, "ground_state": {"method": "r²SCAN", "program": "dft", "energy_above_hull_meV_per_atom": 0, "magnetic_order": "none"}, "notes_on_the_results": {"notes": ["It is zero, since the crystal has an inversion centre.", "The remaining notes are on the crystal's structure and ground state.", "The crystal's relaxation began in space group Pna2_1 with 24 atoms in the primitive cell, and ended within 0.03 Å of the higher symmetry of space group Pnma.", "At its size, the gap in r²SCAN is typically 20 to 40% too narrow, by our tests, and can be under half the real one."]}}